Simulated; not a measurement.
{"formula": "Hf4AlGe", "space_group": "P4/mcc", "property": "orbital make-up of the electronic states", "method": {"name": "r²SCAN, with Löwdin's projections of the states", "program": "our DFT code", "known_error": "In our tests on 61 crystals, our DFT code and VASP agreed within 0.05 eV on a centre and 1 point on a share nine times in ten, but another choice of orbitals often changes a share by 10 to 60% of itself, and typically moves a centre by 0.1 eV, or by 0.3 for an early metal's d and 0.7 for a metal's p."}, "notes": ["Our DFT code projects the states on free atoms' orbitals, made orthogonal by Löwdin's method, and our own script averages over energy, so counts and shares are approximate.", "A shell's centre is the mean energy of the middle 80% of its filled states, over all its element's atoms, and its marks are the means around their 10% and 90% points. Its count includes its share of the bonds, so a formally empty shell has one too.", "Energies are from the Fermi level, and states are counted down to −17 eV. A shell may have gaps between its marks, so its centre is a mean and needn't be a level. Weight in a distant band can pull a mark far out, and the centre too.", "Densities of states are of both spins, and are converged to about 5%, except beside narrow peaks and in dips. Those at the Fermi level are averaged over about 0.1 eV, so beside a steep edge they take in its tail.", "The rest of the states lies in shells that aren't named, such as most elements' outer s, or in no orbital, as between the atoms. Most metals' empty p shells aren't projected on, so their neighbours' counts and shares take in part of that weight.", "These states are calculated without spin–orbit coupling, which would split Hf 5d."], "values": {"filled_shells": {"Hf 5d": {"electrons_per_atom": 3.0, "centre_eV": -1.35, "lower_mark_eV": -4.4, "upper_mark_eV": -0.3}, "Al 3p": {"electrons_per_atom": 2.5, "centre_eV": -2.3, "lower_mark_eV": -5.5, "upper_mark_eV": -0.4}, "Ge 4s": {"electrons_per_atom": 1.3, "centre_eV": -9.05, "lower_mark_eV": -11.1, "upper_mark_eV": -4.2}, "Ge 4p": {"electrons_per_atom": 3.0, "centre_eV": -3.17, "lower_mark_eV": -6.7, "upper_mark_eV": -1.1}}, "states_at_the_fermi_level_per_eV_per_atom": 0.62, "mean_states_per_eV_per_atom_in_ranges_from_the_fermi_level": {"−1.5 to 0 eV": 1.13, "−0.3 to 0 eV": 0.91, "0 to 0.3 eV": 0.43, "0 to 1.5 eV": 0.43}, "shares_at_the_fermi_level_percent": {"Hf 5d": 78, "Al 3p": 9, "Ge 4p": 4, "the rest": 9}, "states_at_the_fermi_level_per_eV_per_atom_of_its_element": {"Hf 5d": 0.73, "Al 3p": 0.32, "Ge 4s": 0.014, "Ge 4p": 0.15}}, "structure": {"cell": {"a": 6.69, "c": 5.283}, "sites": [["Hf", "8m", 0.1558, 0.3489, 0], ["Al", "2a", 0, 0, 0.25], ["Ge", "2c", 0.5, 0.5, 0.25]], "relaxed_in": "r²SCAN", "starting_structure": "a calculated one from the Alexandria database"}, "ground_state": {"method": "r²SCAN", "program": "our DFT code", "energy_above_hull_meV_per_atom": 23, "magnetic_order": "none"}, "notes_on_the_results": {"notes": ["Within 1.5 eV of the Fermi level the density of states, per eV and atom and averaged over about 0.1 eV, is highest (1.57) at −0.40 eV. It stays above half of that from −1.33 to −0.08 eV. Within 1.5 eV of the Fermi level it is lowest (0.30) at +0.30 eV.", "The remaining notes are on the crystal's structure and ground state.", "The crystal lies 23 meV per atom above another structure of this formula, one built by analogy with a form of Hf₄GaGe, in space group I422."]}, "run_times": {"this_property": ["Our DFT code, r²SCAN single point with density of states (12 atoms, 252 k-points, 1,300-point k-mesh for the density of states): 30 s on 16 vCPUs (AMD EPYC)."]}}